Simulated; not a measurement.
{"formula": "Cu2NiF8", "space_group": "P2_1/c", "property": "refractive index and optical absorption", "method": {"name": "r²SCAN+U by independent particles, moved to HSE06's gap, without excitons, local fields, phonons or spin–orbit coupling", "program": "dft", "known_error": "We have no test on magnets, and in our tests on 54 other crystals with direct gaps over 1.2 eV, it missed the refractive index measured below the gap by 3% on average."}, "notes": ["The onsets share the error of HSE06's gap. In our tests on 44 magnetic insulators of 3d metals, HSE06 missed the measured gap, mostly an edge of absorption, by 0.7 eV on average, and was usually too wide.", "Coordinates of k are in the reciprocal axes of the conventional cell.", "The remaining notes are on the crystal's structure and ground state.", "In our tests on five chlorides and bromides, the gap in r²SCAN with a U was up to 1.5 eV too narrow. We have tested no fluoride, whose gap may be several eV too narrow.", "r²SCAN+U can choose the wrong magnetic order, or give one to a crystal that really has none."], "caution": "Some of these results are doubtful; see the notes after them.", "values": {"refractive_index_at_long_wavelengths": 1.93, "electronic_permittivity": 3.71, "refractive_index_at_589_nm": 2.2, "refractive_index_at_589_nm_by_polarisation": {"along b": 1.69, "at 31° from c": 2.38, "at 50° from a": 2.44}, "birefringence_at_long_wavelengths": 0.533, "birefringence_at_589_nm": 0.755, "abbe_number": null, "onset_of_direct_absorption_at_1_per_μm_eV": 2.3, "onset_above_band_gap_eV": 0.07, "onset_of_direct_absorption_at_10_per_μm_eV": 2.6, "direct_absorption_at_589_nm_per_μm": 0, "efficiency_of_an_ideal_solar_cell_0.5_μm_thick_by_direct_absorption_percent": 16.3}, "structure": {"cell": {"a": 5.248, "b": 4.923, "c": 10.528, "beta": 108.73}, "sites": [["Cu", "4e", 0.3701, 0.2422, 0.3151], ["Ni", "2a", 0, 0, 0], ["F", "4e", 0.0806, 0.2012, 0.1725], ["F", "4e", 0.1672, 0.219, 0.4209], ["F", "4e", 0.3404, 0.7113, 0.543], ["F", "4e", 0.4289, 0.7521, 0.2892]], "relaxed_in": "r²SCAN+U (U = 2.4 eV on Ni)", "starting_structure": "a guess, made by putting other elements into another crystal's structure, and relaxing or resizing it with learned potentials"}, "ground_state": {"method": "r²SCAN+U", "program": "dft", "energy_above_hull_meV_per_atom": 95, "magnetic_order": "antiferromagnetic", "kind_of_order_is_decided_in_this_method": false}, "notes_on_the_results": {"notes": ["Every transition is moved up by 1.20 eV, which makes the least direct gap 2.23 eV, as in HSE06. That is also its band gap, to within 0.02 eV.", "The transition across r²SCAN+U's least direct gap, at the zone-boundary point k = (0.5, 0.5, 0), is weak: its Kane energy 2|p|²/m is 0.03 eV, as a mean over polarisations. That is summed over the 2 transitions within about 0.03 eV of the lowest. No transition at that point up to 3.0 eV higher has a mean Kane energy of 1 eV.", "The polarisations' onsets lie close together: their spread, from where one reaches 1 per μm to where all do, is 0.06 eV.", "Up to 9 eV, the mean ε₂, smoothed by 0.1 eV, has peaks of 3.7 at 3.0 eV, 3.5 at 3.9 eV and 3.0 at 6.1 eV.", "The mean index rises by 0.3982 from 656 to 486 nm, for an Abbe number of 3.0, which doesn't count, since the crystal absorbs at or near those wavelengths.", "Sunlight (AM1.5G) offers 10.2 mA/cm² above the band gap of 2.22 eV, of which a film 500 nm thick on a mirror, with no reflection at its front, absorbs 9.2. With only the radiative loss of a perfect absorber with that gap, a film's efficiency would be 16.3%. That is as uncertain as the absorption near the edge.", "The shift exceeds the gap that it corrects, so the strength of the absorption near the edge is uncertain. Where that absorption is strong, the index is uncertain too, even at long wavelengths. In a magnet one shift for all transitions is crude, and those within an ion's own shell, which colour many such crystals, are missing.", "The remaining notes are on the crystal's structure and ground state.", "The crystal's relaxation moved far from the starting structure.", "The magnetic order is undecided, since the lowest states are too close to rank with confidence."]}, "run_times": {"this_property": ["HSE06 single point with band energies (22 atoms, 32 k-points, bands at 4 k-points, spin-polarised): 93 s on 16 vCPUs (AMD EPYC).", "r²SCAN+U single point with independent-particle optics (22 atoms, 144 k-points, 72-point k-mesh for the optics, 181 bands, k·p interpolation between the k-points, spin-polarised): 79 s on 16 vCPUs (AMD EPYC).", "r²SCAN+U single point with independent-particle optics (22 atoms, 144 k-points, 1 k-point for the optics, 38 empty bands, spin-polarised): 2.1 min on 16 vCPUs (AMD EPYC).", "Together these used 79 vCPU-minutes."]}}